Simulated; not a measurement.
{"formula": "Cu2ZrSn2S5", "space_group": "C2/m", "property": "Bader charges", "method": {"name": "r²SCAN, with Bader's analysis of the density", "program": "our DFT code", "known_error": "In our tests on over 100 crystals, our DFT code's and VASP's mean charges of an element differed by 0.01 e in the median, and by about 0.3 e at most, in perchlorates, where our DFT code's match a calculation with all the electrons."}, "notes": ["A Bader charge is not an oxidation state: in a salt it's usually smaller, and in an alloy it also counts how the atoms share the space.", "Our own script averages the atoms' charges, and gives any maximum of the density on a bond between two like atoms of a non-metal or metalloid to those atoms.", "The values leave out spin–orbit coupling.", "The remaining notes are on the crystal's structure and ground state.", "r²SCAN puts Cu's and Ag's filled d levels too high, so such a compound's gap is typically 0.6 to 1.1 eV too narrow, and can close."], "values": {"mean_charges_e": {"Cu": 0.47, "Zr": 2.13, "Sn": 1.16, "S": -1.08}, "mean_basin_volumes_Å3": {"Cu": 12.6, "Zr": 12.7, "Sn": 22.6, "S": 24.6}}, "structure": {"cell": {"a": 13.517, "b": 3.817, "c": 9.175, "beta": 119.58}, "sites": [["Cu", "4i", 0.4596, 0, 0.7171], ["Zr", "2a", 0, 0, 0], ["Sn", "4i", 0.1786, 0, 0.6498], ["S", "2d", 0, 0.5, 0.5], ["S", "4i", 0.152, 0, 0.3252], ["S", "4i", 0.3819, 0, 0.0329]], "relaxed_in": "r²SCAN", "starting_structure": "a calculated one, made by putting other elements into a structure from the Materials Project or the Crystallography Open Database and relaxing it with the learned potential PET-OMat"}, "ground_state": {"method": "r²SCAN", "program": "our DFT code", "energy_above_hull_meV_per_atom": 52, "magnetic_order": "none"}, "run_times": {"this_property": ["Our DFT code, r²SCAN single point with Bader charges (10 atoms, 200 k-points): 24 s on 4 vCPUs (AMD EPYC)."]}}